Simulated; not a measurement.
{"formula": "Ca2CuAuAs2", "space_group": "P-6m2", "property": "Mössbauer parameters", "of": {"nucleus": "197Au"}, "method": {"name": "r²SCAN", "program": "dft", "known_error": "Those of linear gold(I) were 11 to 38% too small, and those of square-planar gold(III) up to 1.9 mm/s off, most of all where the measured one is near zero."}, "notes": ["Spin–orbit coupling is left out, which can move the gradients at and beside Au. In our tests it moved some heavy elements' by next to nothing, and Bi's in Bi₂Se₃ by over half.", "The line was fitted to shifts from −1.47 to +2.45 mm/s, so one outside that range may be further off."], "values": {"sites": {"Au": {"isomer_shift_mm_per_s": null, "quadrupole_splitting_mm_per_s": 5.32, "Vzz_1e21_V_per_m2": 50.1, "asymmetry": 0, "Vzz_axis": "along c"}}}, "structure": {"cell": {"a": 4.306, "c": 7.939}, "sites": [["Ca", "2g", 0, 0, 0.2469], ["Cu", "1c", "1/3", "2/3", 0], ["Au", "1f", "2/3", "1/3", 0.5], ["As", "1d", "1/3", "2/3", 0.5], ["As", "1e", "2/3", "1/3", 0]], "relaxed_in": "r²SCAN", "starting_structure": "a calculated one from the Open Quantum Materials Database"}, "ground_state": {"method": "r²SCAN", "program": "dft", "energy_above_hull_meV_per_atom": 27, "magnetic_order": "none"}, "notes_on_the_results": {"notes": ["The parameters are for atoms at rest. Velocities are for the γ ray of 77.3 keV. The splitting has the sign of eQVzz, for the ground level's tabulated quadrupole moment Q of +547 mb (Stone, IAEA, INDC(NDS)-0833, 2021).", "At Au the isomer shift comes out as +3.56 mm/s.", "By Löwdin's projections in the DFT code, Au's d orbitals hold 9.64 electrons, and dxy + dx²−y² − (dxz + dyz)/2 − dz² is −0.06, with z along the axis of Vzz. These counts move charge from anions to cations, so they compare only between sites with like neighbours, and to about 0.03 electron. A positive imbalance makes Vzz more positive, but uneven p orbitals, which aren't counted, often outweigh it.", "The isomer shift is against a source in Pt, from the density at the nucleus by a straight line that is fitted to the measured shifts of 12 sites. It misses those by nearly a fifth of their range, so the shift isn't given as a value.", "The remaining notes are on the crystal's structure and ground state.", "The crystal's relaxation began in space group P3m1 with 6 atoms in the primitive cell, and ended within 0.03 Å of the higher symmetry of space group P-6m2."]}, "run_times": {"this_property": ["r²SCAN single point with electric field gradients (6 atoms, 3,600 k-points): 88 s on 4 vCPUs (Intel Xeon).", "r²SCAN single point with electric field gradients on a coarser k-mesh as a check (6 atoms, 1,800 k-points): 1.9 min on 4 vCPUs (Intel Xeon).", "r²SCAN single point (6 atoms, 972 k-points): 31 s on 4 vCPUs (AMD EPYC).", "Together these used 16 vCPU-minutes."]}}